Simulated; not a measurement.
{"formula": "TiAuGa", "space_group": "P6_3/mmc", "property": "orbital make-up of the electronic states", "method": {"name": "r²SCAN, with Löwdin's projections of the states", "program": "our DFT code", "known_error": "In our tests on 61 crystals, our DFT code and VASP agreed within 0.05 eV on a centre and 1 point on a share nine times in ten, but another choice of orbitals often changes a share by 10 to 60% of itself, and typically moves a centre by 0.1 eV, or by 0.3 for an early metal's d and 0.7 for a metal's p."}, "notes": ["Our DFT code projects the states on free atoms' orbitals, made orthogonal by Löwdin's method, and our own script averages over energy, so counts and shares are approximate.", "A shell's centre is the mean energy of the middle 80% of its filled states, over all its element's atoms, and its marks are the means around their 10% and 90% points. Its count includes its share of the bonds, so a formally empty shell has one too.", "Energies are from the Fermi level, and states are counted down to −12 eV, or −17 for Ti 3d, Ga 4s and Ga 4p. A shell may have gaps between its marks, so its centre is a mean and needn't be a level. Weight in a distant band can pull a mark far out, and the centre too.", "Densities of states are of both spins, and are converged to about 5%, except beside narrow peaks and in dips. Those at the Fermi level are averaged over about 0.1 eV, so beside a steep edge they take in its tail.", "The rest of the states lies in shells that aren't named, such as most elements' outer s, or in no orbital, as between the atoms. Most metals' empty p shells aren't projected on, so their neighbours' counts and shares take in part of that weight.", "These states are calculated without spin–orbit coupling, which would split Au 5d.", "The remaining notes are on the crystal's structure and ground state.", "r²SCAN can give a metal moments that are too large, or that the real one lacks, and can choose the wrong order."], "caution": "The crystal's structure or ground state is in some doubt; see the notes after the results.", "structure": {"cell": {"a": 4.385, "c": 5.915}, "sites": [["Ti", "2a", 0, 0, 0], ["Au", "2c", "1/3", "2/3", 0.25], ["Ga", "2d", "1/3", "2/3", 0.75]], "relaxed_in": "r²SCAN", "starting_structure": "a calculated one, made by putting other elements into a structure from the Materials Project or the Crystallography Open Database and relaxing it with the learned potential PET-OMat"}, "values": {"filled_shells": {"Ti 3d": {"electrons_per_atom": 2.9, "centre_eV": -1.88, "lower_mark_eV": -5.9, "upper_mark_eV": -0.3}, "Au 5d": {"electrons_per_atom": 9.5, "centre_eV": -5.79, "lower_mark_eV": -6.9, "upper_mark_eV": -4.3}, "Ga 4s": {"electrons_per_atom": 1.3, "centre_eV": -7.39, "lower_mark_eV": -9.7, "upper_mark_eV": -2.8}, "Ga 4p": {"electrons_per_atom": 2.7, "centre_eV": -3.67, "lower_mark_eV": -7.3, "upper_mark_eV": -1.0}}, "states_at_the_fermi_level_per_eV_per_atom": 0.55, "mean_states_per_eV_per_atom_in_ranges_from_the_fermi_level": {"−1.5 to 0 eV": 0.52, "−0.3 to 0 eV": 0.44, "0 to 0.3 eV": 0.78, "0 to 1.5 eV": 0.98}, "shares_at_the_fermi_level_percent": {"Ti 3d": 75, "Ga 4p": 11, "Au 5d": 7, "Ga 4s": 1, "the rest": 6}, "states_at_the_fermi_level_per_eV_per_atom_of_its_element": {"Ti 3d": 1.24, "Au 5d": 0.11, "Ga 4s": 0.008, "Ga 4p": 0.18}}, "ground_state": {"method": "r²SCAN", "program": "our DFT code", "energy_above_hull_meV_per_atom": 9, "magnetic_order": "antiferromagnetic"}, "notes_on_the_results": {"notes": ["Within 1.5 eV of the Fermi level the density of states, per eV and atom and averaged over about 0.1 eV, is highest (1.39) at +1.25 eV. Within 1.5 eV of the Fermi level it is lowest (0.36) at −0.35 eV.", "The remaining notes are on the crystal's structure and ground state.", "The crystal lies 9 meV per atom above another structure of this formula, one from our own calculations in space group P6_3mc.", "A non-collinear magnetic order, of which none was calculated, is likely to be lower.", "In its magnetic order, a distortion strains the crystal by up to 0.3%, which is averaged out in the structure that is given."]}, "run_times": {"this_property": ["Our DFT code, r²SCAN single point with density of states (12 atoms, 240 k-points, 1,485-point k-mesh for the density of states, spin-polarised): 55 s on 16 vCPUs (AMD EPYC)."]}}